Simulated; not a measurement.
{"film": "amorphous InGaZnO₄ of low density (5.53 g/cm³)", "defect": "two H in an oxygen vacancy", "method": "Plane-wave PAW DFT in VASP 6.6.1, with the potentials In_d, Ga_d_GW, Zn, O and H, at 450 eV, in a periodic amorphous cell of about 72 metal atoms, made self-consistent at the one k-point (¼, ¼, ¼). Each run begins with a rough one in PBEsol, which in a charged cell gives a BRMIX warning, as it starts from neutral atoms. Every run is a single point at a structure that r²SCAN relaxed in our DFT code, in a cell that a learned potential had quenched. A defect's structure is a minimum from a search about one site. It needn't be the lowest there, nor its charge the stable one. The cell has one defect for about 100 O, and a uniform background cancels any charge. Its O are matched to the perfect film's by the least movement, which also names any vacant site, and a distance from the defect is from the nearest of that site and its H. r²SCAN and LAK are meta-GGAs, and HSE06 is a screened hybrid. A quadrupole coupling, as NMR sees it, is C_Q = eQV_zz/h, where V_zz is the largest principal value in size of the electric field gradient at the nucleus, with the atoms at rest and no spin. η is that tensor's asymmetry, from 0 to 1, and near 1 the sign of C_Q means little. Q is 2.85783 for ²H, −25.58 for ¹⁷O, 772 for ¹¹⁵In, 107 for ⁷¹Ga and 122 for ⁶⁷Zn, in mb (Pyykkö, Mol. Phys. 116, 1328, 2018), the last good to 8%. The cores are frozen, so their polarisation is left out. The atoms described are any H, any hydroxyl's O, the nearest metal to any H on metal and, where electrons are trapped, the nearby metal or pair of metals whose spheres gain most s electrons in r²SCAN. Beside an H, those must also match the metals that hold the electrons in our DFT code. If that leaves no O or no metal, the most changed one is added, which is that within 4 Å whose 1s level the defect moves most, up or down. In, Ga and Zn count as bonded to O within 2.65, 2.35 and 2.5 Å, and to H within 2.45, 2.2 and 2.25, and H to O within 1.3.", "film's_making": "The film is modelled by 8 cubic, periodic and stoichiometric cells of 168 atoms, with no surface and no hydrogen of their own. A learned potential cooled each from a melt, at 10 K/ps from 1,900 to 700 K, in a swollen box that it then released, which left it less dense, with wider voids. r²SCAN relaxed the cells to zero pressure, though a cube keeps a shear stress of about 1 GPa, and aged them: it put a vacancy (neutral, and +2) or a proton at each O, or a hydride beside each metal atom, relaxed, undid that and relaxed again, and kept any form that was over 0.04 eV lower with no O–O or metal–metal bond. A wider search can still find lower ones. A sputtered or ALD film isn't made so, and its structure may differ.", "known_errors": "Against PySCF's r²SCAN with all electrons in 11 small molecules, the gradients at In, Ga and Zn were on average 10 to 12% too small with the usual potentials, and 2 to 4% with semicore ones, which free the next s and p shells. With either they were about 4% too small at O, and 3% too large at H. In four cells of amorphous InGaZnO₄, semicore potentials raised In's by 10%, Ga's by 9% and Zn's by 4%. No value here is corrected for that. In five defects' cells with the usual potentials, a cutoff of 600 eV or four k-points moved an element's in r²SCAN by under 1% on average. No larger cell was tried, and no second code has repeated a film.", "lab_check": "Against seven measured couplings of Zn, Ga and O in crystalline oxides and hydroxides, r²SCAN's median miss was 20%, which misses our bar of 15%, LAK's 20% and HSE06's 18%. r²SCAN's were 20 to 26% too small at three Ga, 43% at the one Zn, and up to 17% too large at three O. With semicore potentials, which we tried afterwards, its median miss was 18%. We found none at In or H, or in a film.", "series": "Quadrupole couplings: pairs of H in oxygen vacancies in amorphous InGaZnO₄ of low density (5.53 g/cm³)", "cell": {"name": "cell 4, site 130", "atoms_with_no_defect": "In24 Ga24 Zn24 O96", "side_Å": 13.16, "film's_density_g/cm³": 5.53}, "charge": "0", "hydrogen_is": "two H on metals", "metals_about_the_vacant_site_in_the_perfect_film": "In2GaZn", "atoms_within_4_Å_of_the_defect_or_described_below,_by_their_numbers_in_this_cell,_xyz_in_Å": "the vacant site: -1.46 0.62 -0.89; H 167: 0.00 0.00 0.00; H 168: -1.76 0.41 -1.46; Ga 39: -0.33 -1.33 0.88; Ga 30: -2.20 1.98 -1.59; Zn 70: -0.92 -0.98 -2.17; In 19: 0.78 1.67 -1.11; O 142: -2.56 2.55 0.13; O 136: -0.05 -2.29 -0.96; O 97: 1.08 -0.48 2.24; O 82: 2.46 0.69 0.00; O 152: 0.53 2.35 0.89; O 117: 0.79 -0.02 -2.46; O 73: -2.10 -1.00 1.20; Ga 38: 1.71 1.18 1.65; O 150: -3.47 1.86 -2.91; O 122: -0.67 2.90 -2.09; In 4: -3.28 0.84 1.29; O 133: -2.11 -1.82 -3.38; In 14: 1.95 -1.56 -1.59; O 79: -4.75 0.68 -0.32; O 161: 0.42 -2.99 1.53; Zn 55: -1.11 3.02 1.61; Zn 62: 2.18 -2.12 1.82; O 106: -1.85 1.53 2.70; O 99: -1.80 0.34 -5.09; Ga 29: -3.02 1.66 -4.68; In 15: -5.39 1.41 -2.22; O 157: 2.95 -2.49 0.02", "nuclei": [{"nucleus": "²H of atom 167", "is": "an H on metal", "neighbours_(and_how_many_O_each_metal_has)": "Ga at 1.63 Å (4 O), In at 2.15 Å (5 O); nearest O at 2.49 and 2.53 Å", "C_Q_MHz": {"r²SCAN": 0.074, "LAK": 0.077, "HSE06": 0.076}, "η": {"r²SCAN": 0.1, "LAK": 0.1, "HSE06": 0.09}}, {"nucleus": "²H of atom 168", "is": "an H on metal", "neighbours_(and_how_many_O_each_metal_has)": "Ga at 1.63 Å (3 O), Zn at 1.78 Å (3 O); nearest O at 2.67 and 2.77 Å", "C_Q_MHz": {"r²SCAN": 0.085, "LAK": 0.087, "HSE06": 0.088}, "η": {"r²SCAN": 0.08, "LAK": 0.07, "HSE06": 0.09}}, {"nucleus": "¹⁷O of atom 97", "is": "the most changed O within 4 Å", "neighbours_(and_how_many_O_each_metal_has)": "Ga at 1.87 Å (4 O), Zn at 2.02 Å (4 O), Zn at 2.05 Å (4 O), Ga at 2.13 Å (4 O)", "from_the_defect_Å": 2.53, "in_the_perfect_film": "Ga at 1.91 Å (4 O), Ga at 1.92 Å (4 O), Zn at 2.06 Å (4 O), Zn at 2.16 Å (4 O)", "moved_from_there_Å": 0.25, "in_the_perfect_film_in_r²SCAN": {"C_Q_MHz": 3.69, "η": 0.7}, "C_Q_MHz": {"r²SCAN": 2.76, "LAK": 2.63, "HSE06": 2.84}, "η": {"r²SCAN": 0.92, "LAK": 0.94, "HSE06": 0.93}}, {"nucleus": "⁷¹Ga of atom 39", "is": "the nearest metal to an H on metal", "neighbours": "O at 1.83, 1.93, 2.10 and 2.13 Å; H at 1.63 Å; nearest metal Zn at 2.79 Å", "from_the_defect_Å": 1.63, "in_the_perfect_film": "O at 1.78, 1.88, 1.91 and 1.92 Å; nearest metal Zn at 2.74 Å", "moved_from_there_Å": 0.4, "in_the_perfect_film_in_r²SCAN": {"C_Q_MHz": -26.6, "η": 0.85}, "C_Q_MHz": {"r²SCAN": 24.4, "LAK": 24.7, "HSE06": 25.2}, "η": {"r²SCAN": 0.34, "LAK": 0.35, "HSE06": 0.33}}, {"nucleus": "⁷¹Ga of atom 30", "is": "the nearest metal to an H on metal", "neighbours": "O at 1.84, 1.84 and 1.86 Å; H at 1.63 Å; nearest metal In at 3.04 Å", "from_the_defect_Å": 1.63, "in_the_perfect_film": "O at 1.83, 1.84, 1.85 and 1.86 Å; nearest metal In at 2.90 Å", "moved_from_there_Å": 0.25, "in_the_perfect_film_in_r²SCAN": {"C_Q_MHz": -12.1, "η": 0.54}, "C_Q_MHz": {"r²SCAN": -12.7, "LAK": -12.6, "HSE06": -13.2}, "η": {"r²SCAN": 0.32, "LAK": 0.3, "HSE06": 0.31}}], "other_atoms_within_4_Å": {"columns": "the atom (and its neighbours), its distance from the defect in Å, C_Q in MHz in the perfect film in r²SCAN, the same here in r²SCAN, LAK and HSE06, and η here in r²SCAN", "rows": ["Zn 70 (3 O and 1 H, was 4 O) 1.78 -21.3 24.6 24.8 25.0 0.94", "In 19 (5 O and 1 H, was 6 O) 2.15 120 142 142 152 0.65", "O 142 (InGaZn2) 2.44 -3.13 -3.19 -3.09 -3.27 0.89", "O 136 (InGaZn2) 2.49 1.77 1.60 1.48 1.68 0.73", "O 82 (InGa2, was In2Ga2) 2.56 -2.38 -3.00 -2.84 -3.12 0.57", "O 152 (InGaZn) 2.56 5.86 5.96 5.63 6.15 0.34", "O 117 (In2Zn2) 2.58 -1.84 -1.83 -1.69 -1.96 0.66", "O 73 (InGaZn) 2.62 5.35 4.81 4.43 5.03 0.79", "Ga 38 (4 O) 2.66 -18.4 15.9 16.0 16.5 0.81", "O 150 (InGa2) 2.67 5.62 5.62 5.12 5.86 0.50", "O 122 (InGa2) 2.69 5.25 6.18 5.80 6.41 0.51", "In 4 (6 O) 2.85 219 151 149 159 0.75", "O 133 (InGaZn) 2.96 5.74 5.69 5.16 5.95 0.29", "In 14 (5 O, was 6 O) 2.96 -189 -155 -154 -163 0.51", "O 79 (In4) 3.21 3.45 2.79 2.61 2.93 0.51", "O 161 (InGaZn2) 3.38 3.19 3.73 3.56 3.87 0.73", "Zn 55 (4 O) 3.48 21.6 23.7 24.0 24.2 0.58", "Zn 62 (4 O) 3.54 29.3 32.2 32.9 32.5 0.32", "O 106 (InGaZn) 3.62 5.36 6.00 5.64 6.19 0.56", "O 99 (InGa2) 3.63 5.54 5.53 5.19 5.73 0.78", "Ga 29 (4 O) 3.68 8.8 -7.7 -7.8 -8.1 0.28", "In 15 (5 O) 3.84 314 326 321 343 0.69", "O 157 (InZn3) 3.86 2.02 2.16 2.09 2.25 0.27"]}, "run_times": ["r²SCAN ground state, with core levels and field gradients, in VASP, 2 runs (168 to 169 atoms): 576 to 605 s each on 16 vCPUs (AMD EPYC).", "LAK ground state, with core levels and field gradients, in VASP (169 atoms): 926 s on 16 vCPUs (Intel Xeon).", "HSE06 ground state, with core levels and field gradients, in VASP (169 atoms): 2,578 s on 16 vCPUs (AMD EPYC)."]}